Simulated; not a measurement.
{"formula": "Cu2ZnGeTe4", "space_group": "I-4", "property": "lattice thermal conductivity", "of": {"temperature_K": 300}, "method": {"name": "the phonons' Boltzmann equation with three-phonon, four-phonon and isotope scattering but none by electrons, and wave-like tunnelling between branches, on forces from r²SCAN+rVV10", "program": "The DFT code, phono3py 4.13 and FourPhonon 1.3, with our own scripts for the force constants", "known_error": "In our test of r²SCAN near 300 K on 44 crystals that are bonded in three dimensions, it lay typically 13% above single crystals' measured values and 50% above polycrystals', and one in ten was off by a factor of 2. None of those was a metal or a magnet, or held hydrogen."}, "notes": ["The crystal is taken as perfectly ordered, and any mixing of its elements on one kind of site, as in a solid solution, would usually lower the conductivity, and greatly if their masses differ widely.", "The conductivity is a mean over directions, for the perfect lattice as it is at 0 K, whether or not that survives to this temperature.", "The force constants were fitted to the forces in 178 randomly displaced supercells, without the long-range forces of Born charges, which need a gap.", "The strongest bonds set the cubic forces' share, which says little of a loosely held atom.", "The carriers' medians are weighted by the heat that each mode carries, and that of the free path needn't be the product of the other two. These medians follow whichever modes still carry the heat, so more scattering can raise them.", "Branches are counted from the lowest at each wavevector.", "The phonons' mesh has 1,210 wavevectors, and a listed mode's share of the heat is that of all its equivalent wavevectors together. The modes nearest Γ also stand for the longer waves that the mesh misses, so their shares, and those of the lowest frequencies, depend on the mesh. The four-phonon rates are sampled at random, so the lifetime and share of a mode that is scattered mostly that way can be far off.", "Tunnelling between branches is in the conductivity, and is left out of the shares of the heat and of the medians. Tunnelling isn't calculated again for any figure in grains, with one isotope or without four-phonon scattering.", "The grains' walls are taken to scatter every phonon.", "The heat capacity and the diffusivity too are the vibrations' alone.", "The supercells' electrons are smeared by 0.2 eV, which weakens any anomaly that comes from the Fermi surface.", "Wavevectors q are in the reciprocal axes of the conventional cell.", "The values leave out spin–orbit coupling.", "The remaining notes are on the crystal's structure and ground state.", "r²SCAN+rVV10 puts Cu's and Ag's filled d levels too high, so such a compound's gap is typically 0.6 to 1.1 eV too narrow, and can close."], "values": {"conductivity_W_per_m_K": 10, "conductivity_by_axis_W_per_m_K": {"a": 11, "b": 11, "c": 9.9}, "isotopically_pure_conductivity_W_per_m_K": 11, "conductivity_in_100_nm_grains_W_per_m_K": 4.4, "lattice_thermal_diffusivity_mm2_per_s": 6.9, "isochoric_heat_capacity_MJ_per_m3_K": 1.49, "heat_carriers": {"median_free_path_nm": 150, "median_speed_km_per_s": 2.1, "median_lifetime_ps": 74, "percent_of_heat_capacity_that_carries_half_the_heat": 0.92}, "frequency_below_which_heat_is_carried_cm-1": {"50%": 33, "90%": 74}, "percent_of_heat_by_frequency_cm-1": {"0 to 20": 24, "20 to 30": 19, "30 to 40": 19, "40 to 50": 14, "50 to 60": 6, "60 to 70": 6, "70 to 80": 5, "80 to 90": 3, "90 to 100": 2, "over 100": 3}, "percent_of_heat_by_branch": {"1": 30, "2": 26, "3": 23, "4": 2, "5": 2, "6": 3, "7 to 24": 14}, "modes_that_carry_the_most_heat": [{"branch": 3, "at": "q = (1/11, 0, 0)", "equivalent_wavevectors": 4, "frequency_cm-1": 18, "speed_km_per_s": 3.6, "lifetime_ps": 310, "percent_of_heat": 4.6}, {"branch": 3, "at": "q = (1/11, 0, 1/5)", "equivalent_wavevectors": 8, "frequency_cm-1": 30, "speed_km_per_s": 3.8, "lifetime_ps": 130, "percent_of_heat": 3.8}, {"branch": 1, "at": "q = (1/11, 0, 0)", "equivalent_wavevectors": 4, "frequency_cm-1": 12, "speed_km_per_s": 2.4, "lifetime_ps": 570, "percent_of_heat": 3.5}, {"branch": 3, "at": "q = (0, 0, 1/5)", "equivalent_wavevectors": 2, "frequency_cm-1": 20, "speed_km_per_s": 3.6, "lifetime_ps": 390, "percent_of_heat": 3.2}, {"branch": 2, "at": "q = (1/11, 0, 0)", "equivalent_wavevectors": 4, "frequency_cm-1": 13, "speed_km_per_s": 2.3, "lifetime_ps": 510, "percent_of_heat": 3.0}, {"branch": 1, "at": "q = (1/11, 0, 1/5)", "equivalent_wavevectors": 8, "frequency_cm-1": 12, "speed_km_per_s": 1.6, "lifetime_ps": 530, "percent_of_heat": 2.8}, {"branch": 3, "at": "q = (1/11, 1/11, 1/5)", "equivalent_wavevectors": 8, "frequency_cm-1": 37, "speed_km_per_s": 4.0, "lifetime_ps": 83, "percent_of_heat": 2.4}, {"branch": 2, "at": "q = (1/11, 0, 1/5)", "equivalent_wavevectors": 8, "frequency_cm-1": 18, "speed_km_per_s": 2.3, "lifetime_ps": 190, "percent_of_heat": 2.1}], "heat_capacity_weighted_anharmonic_linewidth_percent_of_frequency": 1.1, "cubic_forces_at_classical_thermal_displacements_percent_of_harmonic": 21, "four_phonon_percent_of_heat_carrying_phonons_scattering": 16, "tunnelling_percent_of_conductivity": 1}, "measured": ["Measured: thermal conductivity 3.8 W/(m K) (295 K, less the electrons' part, lattice part)."], "structure": {"cell": {"a": 5.992, "c": 11.922}, "sites": [["Cu", "2a", 0, 0, 0], ["Cu", "2c", 0, 0.5, 0.25], ["Zn", "2b", 0, 0, 0.5], ["Ge", "2d", 0, 0.5, 0.75], ["Te", "8g", 0.239, 0.2491, 0.1236]], "relaxed_in": "r²SCAN+rVV10", "starting_structure": "a calculated one from the Materials Project"}, "ground_state": {"method": "r²SCAN+rVV10", "program": "dft", "energy_above_hull_meV_per_atom": 11, "magnetic_order": "none"}, "notes_on_the_results": {"notes": ["In r²SCAN+rVV10 the crystal has no gap, or one of under 0.1 eV. Heat that electrons carry, which is most of a good metal's, is left out, and so is their scattering of phonons. In our test, InAs, InSb and black phosphorus, whose calculated gaps are under 0.1 eV, came within 13% of their measured conductivities. Cu, TiC and θ-TaN came within 15% of the lattice's part in published calculations that have that scattering, but W was 4 times as high. Al was about 2 to 3.5 times as high as published even without it. TiN, HfN, TaC and NbC, which were checked for their high values, were 4 to 9 times as high as published lattice parts.", "The conductivity would be 21% higher without four-phonon scattering, and 1% lower in the relaxation-time approximation.", "Our own correction for the longest sound waves, which phono3py's mesh samples poorly, gives 13% of the conductivity.", "A separate calculation of its harmonic spectrum, by frozen waves, found no imaginary mode at its own wavevectors."]}, "run_times": {"this_property": ["Drawing of randomly displaced supercells: 2 s on 4 vCPUs (AMD EPYC).", "r²SCAN+rVV10 single point, 182 runs: from 25 s (24 atoms, 36 k-points) to 3.4 min (40 atoms, 60 k-points) on 16 vCPUs, summing to 3.3 h.", "phono3py and FourPhonon, phonon Boltzmann transport with three-phonon scattering and randomly sampled four-phonon processes, after a fit of force constants to given forces (8 atoms, 1,210 three-phonon q-points): 3.9 min on 16 vCPUs (AMD EPYC).", "Together these used 54 vCPU-hours."]}}